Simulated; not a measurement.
{"film": "amorphous In–Ga–Zn oxide (In:Ga:Zn = 1:2:1)", "defect": "an oxygen vacancy", "method": "Plane-wave PAW DFT in VASP 6.6.1, with the potentials In_d, Ga_d_GW, Zn, O and H, at 450 eV, in a periodic amorphous cell of about 72 metal atoms, made self-consistent at the one k-point (¼, ¼, ¼). Each run begins with a rough one in PBEsol, which in a charged cell gives a BRMIX warning, as it starts from neutral atoms. Every run is a single point at a structure that r²SCAN relaxed in our DFT code, in a cell that a learned potential had quenched. A defect's structure is a minimum from a search about one site. It needn't be the lowest there, nor its charge the stable one. The cell has one defect for about 100 O, and a uniform background cancels any charge. Its O are matched to the perfect film's by the least movement, which also names any vacant site, and a distance from the defect is from the nearest of that site and its H. r²SCAN and LAK are meta-GGAs, and HSE06 is a screened hybrid. A quadrupole coupling, as NMR sees it, is C_Q = eQV_zz/h, where V_zz is the largest principal value in size of the electric field gradient at the nucleus, with the atoms at rest and no spin. η is that tensor's asymmetry, from 0 to 1, and near 1 the sign of C_Q means little. Q is 2.85783 for ²H, −25.58 for ¹⁷O, 772 for ¹¹⁵In, 107 for ⁷¹Ga and 122 for ⁶⁷Zn, in mb (Pyykkö, Mol. Phys. 116, 1328, 2018), the last good to 8%. The cores are frozen, so their polarisation is left out. The atoms described are any H, any hydroxyl's O, the nearest metal to any H on metal and, where electrons are trapped, the nearby metal or pair of metals whose spheres gain most s electrons in r²SCAN. Beside an H, those must also match the metals that hold the electrons in our DFT code. If that leaves no O or no metal, the most changed one is added, which is that within 4 Å whose 1s level the defect moves most, up or down. In, Ga and Zn count as bonded to O within 2.65, 2.35 and 2.5 Å, and to H within 2.45, 2.2 and 2.25, and H to O within 1.3. Sites with no such form, which can be most of them, give no value. Two sites that lead to one form count once, and a quantity is over those that have it in all its methods.", "film's_making": "The film is modelled by 8 cubic, periodic and stoichiometric cells of 171 atoms, with no surface and no hydrogen of their own. A learned potential cooled each from a melt, at 10 K/ps from 1,900 to 700 K, at no pressure. r²SCAN relaxed the cells to zero pressure, though a cube keeps a shear stress of about 1 GPa, and aged them: it put a vacancy (neutral, and +2) or a proton at each O, or a hydride beside each metal atom, relaxed, undid that and relaxed again, and kept any form that was over 0.04 eV lower with no O–O or metal–metal bond. A wider search can still find lower ones. A sputtered or ALD film isn't made so, and its structure may differ.", "known_errors": "Against PySCF's r²SCAN with all electrons in 11 small molecules, the gradients at In, Ga and Zn were on average 10 to 12% too small with the usual potentials, and 2 to 4% with semicore ones, which free the next s and p shells. With either they were about 4% too small at O, and 3% too large at H. In four cells of amorphous InGaZnO₄, semicore potentials raised In's by 10%, Ga's by 9% and Zn's by 4%. No value here is corrected for that. In five defects' cells with the usual potentials, a cutoff of 600 eV or four k-points moved an element's in r²SCAN by under 1% on average. No larger cell was tried, and no second code has repeated a film.", "lab_check": "Against seven measured couplings of Zn, Ga and O in crystalline oxides and hydroxides, r²SCAN's median miss was 20%, which misses our bar of 15%, LAK's 20% and HSE06's 18%. r²SCAN's were 20 to 26% too small at three Ga, 43% at the one Zn, and up to 17% too large at three O. With semicore potentials, which we tried afterwards, its median miss was 18%. We found none at In or H, or in a film.", "summary_of": "Quadrupole couplings", "density_g/cm³": 5.66, "cells": 8, "the size of ¹¹⁵In's C_Q at a metal with a share of the trapped electrons at charge 0, in MHz": {"values": 17, "how_many_of_those_are_of_a_form_that": {"leaves a lasting rearrangement of the film": 5}, "mean": {"r²SCAN": 285, "LAK": 292, "HSE06": 304}, "standard_deviation": {"r²SCAN": 85, "LAK": 86, "HSE06": 90}, "most": {"r²SCAN": 396, "LAK": 403, "HSE06": 417}, "mean_by_the_atom's_neighbours,_or_for_a_hydroxyl's_H_by_its_O's": {"3 O (3 values)": {"r²SCAN": 369, "LAK": 376, "HSE06": 394}, "4 O (10 values)": {"r²SCAN": 303, "LAK": 311, "HSE06": 323}, "5 O (4 values)": {"r²SCAN": 179, "LAK": 182, "HSE06": 190}}}, "the size of ¹¹⁵In's C_Q at the most changed metal within 4 Å at charge +2, in MHz": {"values": 6, "how_many_of_those_are_of_a_form_that": {"leaves a lasting rearrangement of the film": 3, "lies over another that a wider search found at its site": 1, "relaxes to another structure in HSE06": 1}, "mean": {"r²SCAN": 231, "LAK": 227, "HSE06": 244}, "standard_deviation": {"r²SCAN": 65, "LAK": 64, "HSE06": 69}, "least": {"r²SCAN": 156, "LAK": 154, "HSE06": 167}}, "the size of ¹⁷O's C_Q at the most changed O within 4 Å at charge +2, in MHz": {"values": 34, "how_many_of_those_are_of_a_form_that": {"leaves a lasting rearrangement of the film": 12, "lies over another that a wider search found at its site": 4, "relaxes to another structure in HSE06": 2}, "mean": {"r²SCAN": 4.23, "LAK": 4.0, "HSE06": 4.37}, "standard_deviation": {"r²SCAN": 1.49, "LAK": 1.38, "HSE06": 1.54}, "least": {"r²SCAN": 1.32, "LAK": 1.36, "HSE06": 1.31}, "most": {"r²SCAN": 6.62, "LAK": 6.24, "HSE06": 6.8}, "mean_by_the_atom's_neighbours,_or_for_a_hydroxyl's_H_by_its_O's": {"Ga2Zn (6 values)": {"r²SCAN": 5.32, "LAK": 4.97, "HSE06": 5.5}, "Ga2Zn2 (3 values)": {"r²SCAN": 3.8, "LAK": 3.58, "HSE06": 3.92}, "Ga3 (3 values)": {"r²SCAN": 5.76, "LAK": 5.41, "HSE06": 5.95}, "In2Ga (3 values)": {"r²SCAN": 5.07, "LAK": 4.77, "HSE06": 5.25}, "InGa2 (3 values)": {"r²SCAN": 5.12, "LAK": 4.82, "HSE06": 5.3}, "InGa2Zn (4 values)": {"r²SCAN": 3.43, "LAK": 3.31, "HSE06": 3.55}}}, "the size of ¹⁷O's C_Q at the most changed O within 4 Å at charge 0, in MHz": {"values": 32, "how_many_of_those_are_of_a_form_that": {"leaves a lasting rearrangement of the film": 7}, "mean": {"r²SCAN": 4.92, "LAK": 4.61, "HSE06": 5.09}, "standard_deviation": {"r²SCAN": 1.35, "LAK": 1.25, "HSE06": 1.39}, "least": {"r²SCAN": 1.77, "LAK": 1.66, "HSE06": 1.89}, "most": {"r²SCAN": 7.43, "LAK": 6.97, "HSE06": 7.72}, "mean_by_the_atom's_neighbours,_or_for_a_hydroxyl's_H_by_its_O's": {"Ga2Zn (7 values)": {"r²SCAN": 5.44, "LAK": 5.14, "HSE06": 5.6}, "In2Ga (3 values)": {"r²SCAN": 5.04, "LAK": 4.71, "HSE06": 5.23}, "InGa2 (4 values)": {"r²SCAN": 5.52, "LAK": 5.16, "HSE06": 5.71}, "InGaZn (9 values)": {"r²SCAN": 5.12, "LAK": 4.76, "HSE06": 5.33}, "InGaZn2 (3 values)": {"r²SCAN": 2.37, "LAK": 2.26, "HSE06": 2.45}}}, "the size of ⁶⁷Zn's C_Q at a metal with a share of the trapped electrons at charge 0, in MHz": {"values": 5, "how_many_of_those_are_of_a_form_that": {"leaves a lasting rearrangement of the film": 1}, "mean": {"r²SCAN": 17.2, "LAK": 17.5, "HSE06": 17.9}, "standard_deviation": {"r²SCAN": 7.1, "LAK": 7.5, "HSE06": 7.8}, "most": {"r²SCAN": 27.9, "LAK": 28.8, "HSE06": 29.7}}, "the size of ⁶⁷Zn's C_Q at the most changed metal within 4 Å at charge +2, in MHz": {"values": 12, "how_many_of_those_are_of_a_form_that": {"leaves a lasting rearrangement of the film": 3, "lies over another that a wider search found at its site": 1}, "mean": {"r²SCAN": 43.2, "LAK": 43.8, "HSE06": 43.9}, "standard_deviation": {"r²SCAN": 12.5, "LAK": 12.6, "HSE06": 12.5}, "least": {"r²SCAN": 22.0, "LAK": 22.5, "HSE06": 22.3}, "most": {"r²SCAN": 60.6, "LAK": 61.5, "HSE06": 60.9}, "mean_by_the_atom's_neighbours,_or_for_a_hydroxyl's_H_by_its_O's": {"3 O (6 values)": {"r²SCAN": 52.7, "LAK": 53.4, "HSE06": 53.4}, "4 O (6 values)": {"r²SCAN": 33.7, "LAK": 34.2, "HSE06": 34.4}}}, "the size of ⁷¹Ga's C_Q at a metal with a share of the trapped electrons at charge 0, in MHz": {"values": 38, "how_many_of_those_are_of_a_form_that": {"leaves a lasting rearrangement of the film": 7}, "mean": {"r²SCAN": 19.2, "LAK": 20.0, "HSE06": 20.0}, "standard_deviation": {"r²SCAN": 6.2, "LAK": 6.5, "HSE06": 6.5}, "least": {"r²SCAN": 6.2, "LAK": 6.7, "HSE06": 6.4}, "most": {"r²SCAN": 33.6, "LAK": 34.8, "HSE06": 35.0}, "mean_by_the_atom's_neighbours,_or_for_a_hydroxyl's_H_by_its_O's": {"3 O (35 values)": {"r²SCAN": 19.0, "LAK": 19.8, "HSE06": 19.7}, "4 O (3 values)": {"r²SCAN": 22.0, "LAK": 22.9, "HSE06": 22.8}}}, "the size of ⁷¹Ga's C_Q at the most changed metal within 4 Å at charge +2, in MHz": {"values": 16, "how_many_of_those_are_of_a_form_that": {"leaves a lasting rearrangement of the film": 6, "lies over another that a wider search found at its site": 2, "relaxes to another structure in HSE06": 1}, "mean": {"r²SCAN": 29.0, "LAK": 29.0, "HSE06": 30.1}, "standard_deviation": {"r²SCAN": 13.4, "LAK": 13.4, "HSE06": 14.0}, "least": {"r²SCAN": 9.5, "LAK": 9.5, "HSE06": 10.1}, "most": {"r²SCAN": 55.1, "LAK": 55.1, "HSE06": 58.0}, "mean_by_the_atom's_neighbours,_or_for_a_hydroxyl's_H_by_its_O's": {"4 O (12 values)": {"r²SCAN": 28.6, "LAK": 28.6, "HSE06": 29.7}, "5 O (3 values)": {"r²SCAN": 21.9, "LAK": 21.9, "HSE06": 22.6}}}}